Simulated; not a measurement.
{"material": "amorphous As₃₁Si₁₁Se₃₁S₂₇", "family": "infrared chalcogenide glasses", "design": {"base": "As", "second": "Si", "second_percent": 11, "third": "Se", "third_percent": 31, "fourth": "S", "fourth_percent": 27}, "nominal_atomic_percent": {"As": 31.0, "S": 27.0, "Se": 31.0, "Si": 11.0}, "method": "One cell of this glass, which learned potentials quenched from the melt and DFT then relaxed. One cell's values scatter about the glass's. The melts were cooled under a load, which was chosen to bring six trial glasses near their measured densities. So fast a quench leaves more disorder than a real glass has, and the composition may really crystallise or unmix. VASP then calculated the cells in r²SCAN+rVV10 at one k-point, without spin. A cell counts as relaxed if no force is over 0.15 eV/Å. A learned potential proposes how the ions follow a strain or a field, and directions in which it slides are pinned. That can leave one cell's modulus a fifth too high. The moduli are Voigt's averages, an upper bound. Neighbours are counted within 0.4 Å of the sum of their covalent radii but not across four-membered rings, and their means are over the atoms. The mean bond length averages each kind of bond's median. The formation energy is from the elements' crystals and molecules, whose runs had their own cutoff and k-meshes, with no correction. The electrons' responses are plain r²SCAN's. The spectrum is of independent electrons on a finer mesh, with the empty bands raised by HSE06's shift. Tauc's line is fitted where α is 100,000 to 400,000 per cm. The index is at 1550 nm, from that spectrum alone. The index leaves out the defects' absorption, below the Tauc gap or under 0.25 eV in r²SCAN. A nearly gapless cell's index can be a fifth from the others'.", "check_against_measurements": {"summary": "Against measurements on chalcogenide films and glasses, this method's mean error, and its root-mean-square error in a change, were: density 3% low and 4% (32 cases, and 1 with no value); Young's modulus 14% low and 20% (32 cases); index 7% high and 11% (18 cases); dielectric constant κ 4% high and 24% (8 cases, and 2 with no value); Tauc gap 22% low and 29% (27 cases). Over amorphous materials of all sorts, they were 1% high and 2% for 50 bond lengths, and 1% high and 13% for 53 coordination numbers. Between like materials the Tauc gap did no better than predicting no change. There were too few cases to judge dielectric constant κ. No formation energy or thermal conductivity was compared.", "properties": {"density": {"bar": "met", "least_change_taken_as_resolved": "10%"}, "Young's modulus": {"bar": "missed, with an error in a change of 20%, against a bar of 13% and 44% for predicting no change", "least_change_taken_as_resolved": "22%"}, "refractive index": {"bar": "missed, with an error in a change of 11%, against a bar of 3.5% and 22% for predicting no change", "least_change_taken_as_resolved": "13%"}, "mean bond length": {"bar": "missed, with an error in a change of 2.7% among films, against a bar of 2% and 22% for predicting no change", "least_change_taken_as_resolved": "4%"}, "mean coordination number": {"bar": "missed, with an error in a change of 13% (15% among films), against a bar of 10% and 69% for predicting no change", "least_change_taken_as_resolved": "17%"}}, "failed": {"Tauc gap, between like materials": "an error in a change of 29%, against a bar of 9% and 24% for predicting no change"}}, "atoms_in_the_cell": {"As": 32, "S": 28, "Se": 32, "Si": 11}, "density_g_per_cm3": 3.449, "youngs_modulus_gpa": 12.162, "mean_coordination": 2.524, "mean_bond_length_angstrom": 2.321, "formation_energy_ev_per_atom": -0.208, "static_dielectric_constant": 7.412, "refractive_index": 2.418, "tauc_gap_ev": 1.943, "bulk_modulus_gpa": 10.152, "shear_modulus_gpa": 4.677, "electronic_dielectric_constant": 5.695, "hse06_gap_between_levels_at_gamma_ev": 1.842, "failures": [], "structure_from_the_learned_potential": {"cubic_cell_side_angstrom": 14.429, "positions_angstrom": {"As": [[6.328, 3.082, 10.349], [12.463, 6.275, 7.716], [13.52, 9.742, 9.849], [4.672, 7.711, 12.523], [1.292, 7.623, 7.021], [5.256, 12.09, 12.398], [4.123, 12.172, 7.952], [2.198, 7.907, 9.354], [4.989, 6.928, 7.133], [14.381, 3.732, 13.407], [5.832, 2.647, 0.867], [3.385, 4.424, 9.167], [1.61, 2.83, 8.417], [11.264, 10.622, 12.217], [10.512, 12.568, 7.879], [13.312, 3.912, 7.272], [7.231, 13.786, 7.136], [7.981, 8.398, 7.662], [8.681, 13.1, 12.42], [10.311, 3.423, 8.309], [13.81, 0.65, 11.185], [3.999, 0.69, 6.316], [11.673, 2.353, 0.289], [0.059, 12.777, 11.778], [8.922, 2.177, 3.873], [2.244, 4.415, 3.606], [10.447, 11.22, 4.076], [10.928, 4.108, 1.867], [6.216, 11.586, 6.701], [12.879, 13.572, 2.88], [12.57, 11.891, 10.538], [13.055, 9.838, 7.365]], "S": [[9.681, 2.832, 10.402], [11.749, 9.314, 3.762], [1.083, 4.309, 6.763], [2.113, 11.367, 0.558], [11.01, 12.435, 2.243], [9.243, 11.209, 11.346], [4.186, 14.01, 12.943], [10.57, 14.428, 12.274], [0.168, 5.356, 3.902], [4.104, 3.094, 10.84], [2.197, 5.099, 1.408], [13.395, 6.628, 0.713], [9.693, 8.773, 0.354], [0.855, 8.59, 12.982], [6.79, 0.547, 0.771], [8.684, 5.796, 13.525], [3.655, 2.224, 0.246], [6.753, 7.858, 1.394], [9.781, 9.255, 6.532], [6.496, 8.171, 5.971], [13.755, 2.896, 1.014], [3.969, 8.641, 0.029], [5.139, 2.718, 3.086], [2.156, 5.879, 10.369], [7.049, 2.9, 12.521], [13.09, 10.189, 0.587], [1.232, 8.38, 2.217], [5.757, 11.714, 0.158]], "Se": [[6.915, 8.708, 12.274], [8.236, 4.014, 5.263], [11.71, 6.133, 5.45], [7.762, 14.14, 10.411], [8.096, 3.05, 7.379], [4.457, 8.516, 8.885], [8.219, 10.699, 3.173], [2.929, 12.979, 6.001], [13.755, 13.715, 0.605], [0.073, 11.85, 3.461], [8.529, 3.63, 1.983], [9.313, 13.418, 5.923], [7.324, 10.555, 8.573], [0.998, 10.04, 6.908], [5.06, 5.601, 13.653], [0.909, 13.854, 9.803], [11.347, 2.491, 3.618], [1.089, 1.858, 12.355], [6.168, 0.373, 5.261], [3.315, 10.751, 11.609], [11.496, 8.729, 10.724], [1.628, 2.04, 3.449], [4.508, 0.082, 8.597], [9.048, 6.992, 3.625], [13.983, 3.447, 9.539], [12.619, 12.158, 6.769], [11.255, 0.337, 8.646], [3.199, 7.469, 5.588], [3.74, 13.764, 2.303], [10.447, 5.746, 8.937], [12.102, 3.558, 12.645], [6.844, 5.47, 10.304]], "Si": [[7.952, 7.756, 14.061], [6.942, 5.037, 12.538], [0.603, 6.335, 2.076], [0.095, 11.662, 1.203], [8.556, 8.69, 2.193], [10.56, 8.025, 4.948], [3.505, 1.588, 2.287], [5.087, 13.731, 0.44], [9.841, 0.694, 10.385], [14.38, 8.513, 0.501], [2.497, 9.849, 13.529]]}}, "structure_relaxed_by_dft": {"cubic_cell_side_angstrom": 14.345, "positions_angstrom": {"As": [[6.31, 3.026, 10.309], [12.458, 6.317, 7.678], [13.376, 9.641, 9.749], [4.676, 7.61, 12.451], [1.271, 7.523, 6.934], [5.225, 11.953, 12.26], [4.016, 12.096, 7.935], [2.177, 7.806, 9.281], [4.925, 6.904, 7.081], [14.316, 3.757, 13.353], [5.796, 2.582, 0.838], [3.394, 4.252, 9.145], [1.579, 2.715, 8.384], [11.172, 10.628, 12.184], [10.415, 12.506, 7.815], [13.264, 3.964, 7.227], [7.158, 13.718, 7.125], [7.943, 8.351, 7.63], [8.615, 13.063, 12.398], [10.266, 3.46, 8.276], [13.732, 0.617, 11.11], [3.937, 0.74, 6.335], [11.56, 2.363, 0.254], [0.082, 12.665, 11.713], [8.915, 2.174, 3.822], [2.204, 4.313, 3.609], [10.41, 11.212, 4.042], [10.829, 4.165, 1.768], [6.107, 11.504, 6.667], [12.86, 13.572, 2.872], [12.484, 11.832, 10.451], [12.892, 9.757, 7.264]], "S": [[9.633, 2.865, 10.369], [11.711, 9.289, 3.726], [1.155, 4.252, 6.734], [2.121, 11.244, 0.562], [10.964, 12.454, 2.225], [9.174, 11.202, 11.253], [4.192, 13.895, 12.846], [10.526, 0.004, 12.175], [0.154, 5.281, 3.915], [4.095, 2.994, 10.865], [2.153, 5.014, 1.414], [13.26, 6.574, 0.718], [9.682, 8.744, 0.336], [0.799, 8.498, 12.895], [6.785, 0.495, 0.779], [8.668, 5.768, 13.457], [3.624, 2.124, 0.218], [6.723, 7.865, 1.373], [9.714, 9.266, 6.485], [6.484, 8.118, 5.932], [13.632, 2.927, 1.036], [3.929, 8.539, 0.032], [5.081, 2.687, 3.047], [2.232, 5.791, 10.3], [7.063, 2.838, 12.466], [13.007, 10.153, 0.574], [1.192, 8.294, 2.22], [5.779, 11.579, 0.083]], "Se": [[6.9, 8.645, 12.16], [8.233, 4.008, 5.237], [11.595, 6.113, 5.45], [7.687, 14.112, 10.392], [8.032, 3.122, 7.379], [4.4, 8.513, 8.805], [8.176, 10.715, 3.112], [2.872, 12.927, 5.965], [13.738, 13.669, 0.595], [0.106, 11.812, 3.448], [8.434, 3.677, 1.991], [9.204, 13.323, 5.849], [7.268, 10.523, 8.532], [0.939, 9.933, 6.848], [5.06, 5.538, 13.647], [0.949, 13.758, 9.748], [11.323, 2.54, 3.508], [1.095, 1.881, 12.261], [6.126, 0.5, 5.287], [3.29, 10.585, 11.514], [11.414, 8.65, 10.819], [1.594, 1.92, 3.423], [4.476, 0.075, 8.594], [8.992, 7.004, 3.594], [13.885, 3.416, 9.497], [12.541, 12.116, 6.734], [11.113, 0.393, 8.515], [3.186, 7.496, 5.503], [3.759, 13.597, 2.29], [10.501, 5.772, 8.983], [12.07, 3.544, 12.515], [6.801, 5.43, 10.276]], "Si": [[7.939, 7.731, 13.977], [6.929, 4.971, 12.5], [0.555, 6.254, 2.072], [0.115, 11.6, 1.188], [8.521, 8.699, 2.157], [10.509, 8.025, 4.914], [3.481, 1.504, 2.264], [5.092, 13.589, 0.42], [9.77, 0.73, 10.315], [14.26, 8.448, 0.517], [2.447, 9.725, 13.444]]}}, "run_times": ["melt and quench on a learned NEP in LAMMPS, and an anneal on PET-MAD-S 1.6, 6 runs (97 to 103 atoms): 1,059 to 1,401 s each on 4 vCPUs (AMD EPYC).", "r²SCAN+rVV10 relaxation in VASP, 6 runs (97 to 103 atoms): 317 to 2,532 s each on 16 vCPUs (AMD EPYC).", "r²SCAN response to a field in VASP, 4 runs (97 to 103 atoms): 1,048 to 2,555 s each on 16 vCPUs (AMD EPYC, Intel Xeon).", "r²SCAN+rVV10 force constants in VASP, 4 runs (97 to 103 atoms): 320 to 762 s each on 16 vCPUs (AMD EPYC, Intel Xeon).", "r²SCAN+rVV10 elastic constants in VASP, 6 runs (97 to 103 atoms): 603 to 1,136 s each on 16 vCPUs (AMD EPYC, Intel Xeon).", "HSE06 levels in VASP, 4 runs (97 to 103 atoms): 208 to 248 s each on 16 vCPUs (AMD EPYC, Intel Xeon).", "r²SCAN optical spectrum in VASP, 4 runs (97 to 103 atoms): 401 to 836 s each on 16 vCPUs (AMD EPYC, Intel Xeon)."]}